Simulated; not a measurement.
{"material": "amorphous SiO₂/largely crystalline HfO₂ with an oxide layer of Nd, at 3.6×10¹⁴ cations/cm²", "family": "thinner and thicker dipole layers between amorphous silica and largely crystalline hafnia", "design": {"dopant": "Nd", "codopant": null, "share": 50, "cations": 4}, "added_cations_1e14_per_cm2": {"Nd": 3.63}, "method": "Learned potentials made this structure. NEP89 quenched the two films, and PET-MAD relaxed them, and then, with every mass set to 25 u, melted the middle of the stack at 5000 K, held it at 3200 K for 4.5 ps, cooled it to 1400 K in 9 ps and then to 100 K, and relaxed it. r²SCAN in our DFT code at 500 eV (PAW, Γ point, dipole correction) then relaxed it for up to 12 steps, towards 0.12 eV/Å. Atoms tagged 0 stayed where the potentials put them, and those tagged 2 moved as one body. The undoped stacks' and crystalline oxides' values were calculated beforehand in our DFT code, with the same PAW files. A threshold shift is the vacuum step of a blank, which is the same stack with a layer of HfO₂, less this stack's. The learned potential is poor for open 4f shells, so it melted La in place of Nd, and only the DFT relaxation tells the two apart. There Nd is trivalent, with its 4f electrons held in the core, so their levels are left out of the gap. The blank's layer has as many cations as this one. What HSE06 adds to the blank is taken from a blank with eight. No cell was tested for whether bonds still join the silica to the hafnia.", "check_against_measurements": "At this dose the method failed its check. With La, Al and Y, mean shifts from the blank were 0.165 V off, where predicting no shift gives 0.166, though the three came out in the measured order. From the stack with no layer, which wasn't the check's zero, they were 0.05 V off. The measured values were interpolated or scaled from other doses, and the other elements and quantities are unchecked at this one. No measured shift was compared for Nd.", "limits": "There is no silicon channel, gate metal or fixed charge, and the layer was put at the interface by hand. The potentials have no explicit long-range electrostatics. PET-MAD's energies favour large dipoles more than r²SCAN's do, so it probably exaggerates differences between layers. The slab's free faces can set its gap. The melt's height is fixed by an assumed volume for each oxide, which the added thickness mostly repeats.", "note": "This is one small glass. Its step scatters from glass to glass by 0.6 to 1.2 V, depending on the layer, so only the mean of many is a prediction. A state's shares are as our DFT code divides it among the atoms, and another division would give other shares.", "caution": "Some of these results are doubtful; see the notes after them.", "zero_of_the_shifts": "The blank only adds HfO₂ to HfO₂, which should shift nothing, yet its vacuum step lies 0.21 ± 0.05 V from that of the stack with no layer, for an unknown cause. So the zero of these shifts is unsure by about that much, and those from the blank were mostly more negative than the measured ones.", "threshold_shift_of_all_cells_V": {"mean": -0.3, "standard_error": 0.073, "cells": 127, "mean_from_the_stack_with_no_layer": -0.086}, "r2SCAN": {"vacuum_step_hafnia_less_silica_eV": -0.897, "slab_gap_eV": 4.034, "highest_filled_state_shares": {"Si": 0.0, "O": 0.95, "Hf": 0.04, "Nd": 0.01}, "lowest_empty_state_shares": {"Si": 0.0, "O": 0.39, "Hf": 0.61, "Nd": 0.0}, "threshold_shift_V": -1.061, "largest_force_left_eV_per_angstrom": 0.616, "dopants": {"Nd": {"effective_coordination_number": 5.3, "oxygen_bond_angstrom": 2.385, "share_of_its_oxygens_on_Si": 0.21, "share_of_its_oxygens_on_Hf": 0.84}}, "Si_O_Si_bridges": 45, "oxygens_on_one_Si": 6, "O_O_bonds": 0}, "structure_from_the_learned_potentials": {"cell_angstrom": [10.5, 10.5, 28.0], "elements": "Si Si Si O Si O Si O O O O Si Si Si Si O O Si O Si Si O O Si O Si O O Si O O Si O Si O Si Si O Si Si Si O O O O O O O O Si O O O O Si O O O O O O O O O O O O O O O O O O Hf Hf O O O O O O O O O Hf O O O O O O O O Hf O O O Hf O Hf O O Hf O Hf Hf Hf O O O Hf O O Hf Hf O O Hf O O Hf Hf O O O Hf Hf O O Hf Hf O Hf O O O O Hf Hf O O Hf O O Nd O O O O O Nd O Nd Nd", "tags": "1011110001110111010111011010011010000100011100000101010010010000010101112111121121112221222121112212112211222222221122221121211112112121121212211111111111", "positions_angstrom": [[2.903, 6.517, 11.539], [4.583, 10.281, 6.233], [5.755, 5.874, 11.182], [9.331, 7.121, 13.372], [9.401, 10.256, 10.996], [8.504, 3.769, 10.15], [7.96, 3.932, 8.619], [3.571, 0.845, 5.475], [2.392, 4.998, 7.737], [10.401, 0.244, 12.15], [5.833, 6.74, 9.814], [8.558, 6.392, 12.193], [2.43, 1.911, 5.992], [3.203, 1.209, 11.582], [5.297, 2.806, 10.518], [2.86, 0.952, 9.997], [4.439, 0.126, 7.836], [0.444, 1.594, 12.872], [9.932, 1.533, 7.492], [8.994, 3.431, 11.622], [7.06, 1.065, 12.074], [4.404, 6.032, 12.037], [4.771, 2.489, 9.014], [3.629, 9.101, 12.944], [5.902, 4.283, 10.806], [3.667, 1.329, 8.638], [3.048, 6.352, 9.911], [2.744, 3.464, 5.564], [8.448, 7.494, 6.79], [6.952, 8.279, 15.138], [3.973, 10.371, 12.0], [3.612, 7.319, 6.52], [1.762, 5.707, 12.305], [7.721, 10.218, 6.052], [0.664, 5.128, 5.871], [2.115, 6.365, 8.569], [6.062, 6.389, 8.259], [6.12, 0.868, 13.296], [2.249, 4.91, 6.112], [8.604, 1.15, 8.345], [9.87, 1.815, 5.888], [2.033, 1.549, 12.637], [9.996, 8.915, 10.338], [8.979, 6.62, 10.626], [9.361, 3.34, 5.55], [0.924, 1.578, 5.423], [7.606, 2.42, 8.16], [9.434, 7.773, 8.068], [8.337, 8.736, 5.75], [9.893, 7.475, 9.586], [4.711, 6.505, 7.398], [4.129, 2.546, 11.599], [7.852, 10.403, 7.664], [7.941, 10.236, 11.739], [9.651, 4.77, 6.294], [9.295, 4.494, 7.866], [0.69, 6.572, 9.309], [6.132, 10.405, 5.706], [3.072, 6.178, 5.464], [8.8, 4.764, 12.533], [4.128, 8.732, 5.934], [7.008, 7.414, 7.484], [8.808, 6.131, 5.96], [6.715, 4.896, 8.248], [2.352, 7.602, 7.53], [3.633, 6.162, 15.173], [8.712, 0.802, 5.308], [2.759, 8.072, 12.018], [2.51, 1.845, 7.619], [9.157, 0.873, 9.834], [6.923, 6.47, 12.146], [10.451, 2.84, 11.897], [8.597, 1.654, 22.618], [0.912, 6.785, 18.561], [4.548, 10.319, 18.41], [0.864, 8.173, 15.105], [8.742, 10.441, 16.424], [8.567, 3.404, 20.664], [5.501, 6.849, 16.855], [10.352, 6.39, 16.894], [0.913, 8.64, 22.692], [9.308, 4.518, 15.305], [7.996, 2.441, 12.54], [5.265, 8.577, 19.088], [4.722, 5.142, 21.148], [8.601, 8.646, 22.628], [8.564, 10.393, 20.672], [0.767, 3.181, 17.233], [5.842, 3.395, 20.852], [3.352, 1.646, 22.63], [8.57, 6.904, 20.662], [3.856, 3.766, 17.102], [0.597, 6.898, 20.863], [2.542, 3.252, 18.556], [1.777, 1.635, 19.32], [2.726, 9.444, 18.24], [3.353, 8.637, 22.618], [7.311, 6.895, 22.244], [9.823, 0.927, 18.65], [9.977, 5.15, 21.149], [1.056, 0.132, 16.713], [5.072, 5.349, 18.95], [7.306, 3.4, 22.244], [3.318, 6.876, 20.67], [6.523, 6.861, 18.613], [2.344, 9.165, 16.081], [9.977, 8.645, 21.161], [3.312, 10.399, 20.673], [3.313, 3.386, 20.664], [3.351, 5.133, 22.624], [9.978, 1.648, 21.156], [0.911, 1.648, 22.686], [0.908, 5.148, 22.682], [7.309, 10.397, 22.252], [7.719, 3.75, 14.427], [2.286, 5.247, 18.642], [0.59, 3.398, 20.866], [2.062, 10.393, 22.262], [6.162, 8.643, 22.676], [0.591, 10.395, 20.878], [9.458, 4.544, 17.388], [3.767, 5.816, 17.214], [6.156, 5.146, 22.674], [2.35, 7.301, 17.159], [8.598, 5.154, 22.615], [8.205, 10.212, 18.402], [10.131, 1.618, 16.465], [4.958, 8.38, 13.48], [4.46, 1.798, 18.987], [2.061, 6.889, 22.255], [1.132, 10.42, 18.802], [10.496, 8.641, 19.032], [4.721, 1.647, 21.154], [7.893, 8.292, 18.047], [6.159, 1.652, 22.677], [2.873, 9.653, 14.244], [7.626, 5.268, 17.913], [4.729, 8.641, 21.152], [5.519, 6.902, 14.713], [5.837, 10.396, 20.868], [6.505, 0.552, 17.942], [2.061, 3.394, 22.253], [5.843, 6.892, 20.853], [6.683, 2.552, 15.55], [9.09, 8.086, 15.726], [4.317, 10.1, 16.457], [10.429, 1.761, 14.409], [10.202, 5.244, 19.122], [6.425, 1.651, 10.714], [6.516, 5.215, 14.466], [6.28, 0.056, 15.323], [8.613, 2.724, 17.262], [1.075, 6.056, 14.395], [6.218, 3.176, 17.853]]}, "structure_after_r2SCAN": {"cell_angstrom": [10.5, 10.5, 28.0], "elements": "Si Si Si O Si O Si O O O O Si Si Si Si O O Si O Si Si O O Si O Si O O Si O O Si O Si O Si Si O Si Si Si O O O O O O O O Si O O O O Si O O O O O O O O O O O O O O O O O O Hf Hf O O O O O O O O O Hf O O O O O O O O Hf O O O Hf O Hf O O Hf O Hf Hf Hf O O O Hf O O Hf Hf O O Hf O O Hf Hf O O O Hf Hf O O Hf Hf O Hf O O O O Hf Hf O O Hf O O Nd O O O O O Nd O Nd Nd", "tags": "1011110001110111010111011010011010000100011100000101010010010000010101112111121121112221222121112212112211222222221122221121211112112121121212211111111111", "positions_angstrom": [[2.911, 6.53, 11.45], [4.583, 10.281, 6.233], [5.748, 5.796, 11.159], [9.23, 7.185, 13.231], [9.495, 10.197, 10.923], [8.53, 3.754, 10.133], [7.96, 3.932, 8.619], [3.571, 0.845, 5.475], [2.392, 4.998, 7.737], [10.534, 0.149, 12.029], [5.829, 6.706, 9.821], [8.568, 6.33, 12.087], [2.43, 1.911, 5.992], [3.247, 1.166, 11.638], [5.31, 2.734, 10.519], [2.95, 0.895, 10.037], [4.439, 0.126, 7.836], [0.474, 1.486, 12.823], [9.932, 1.533, 7.492], [9.12, 3.452, 11.593], [7.211, 1.018, 11.978], [4.407, 6.058, 12.034], [4.771, 2.489, 9.014], [3.436, 9.058, 12.934], [5.891, 4.218, 10.77], [3.667, 1.329, 8.638], [3.109, 6.334, 9.848], [2.744, 3.464, 5.564], [8.448, 7.494, 6.79], [6.762, 7.682, 14.91], [4.049, 10.367, 12.162], [3.612, 7.319, 6.52], [1.765, 5.689, 12.139], [7.721, 10.218, 6.052], [0.664, 5.128, 5.871], [2.115, 6.365, 8.569], [6.062, 6.389, 8.259], [6.511, 0.899, 13.4], [2.249, 4.91, 6.112], [8.604, 1.15, 8.345], [9.87, 1.815, 5.888], [2.076, 1.533, 12.674], [10.091, 8.868, 10.28], [8.866, 6.643, 10.503], [9.361, 3.34, 5.55], [0.924, 1.578, 5.423], [7.606, 2.42, 8.16], [9.434, 7.773, 8.068], [8.337, 8.736, 5.75], [9.905, 7.437, 9.556], [4.711, 6.505, 7.398], [4.199, 2.482, 11.656], [7.852, 10.403, 7.664], [8.032, 10.155, 11.665], [9.651, 4.77, 6.294], [9.295, 4.494, 7.866], [0.692, 6.516, 9.311], [6.132, 10.405, 5.706], [3.072, 6.178, 5.464], [9.118, 4.818, 12.417], [4.128, 8.732, 5.934], [7.008, 7.414, 7.484], [8.808, 6.131, 5.96], [6.715, 4.896, 8.248], [2.352, 7.602, 7.53], [3.281, 5.744, 14.942], [8.712, 0.802, 5.308], [2.758, 8.106, 11.805], [2.51, 1.845, 7.619], [9.179, 0.845, 9.812], [6.93, 6.294, 12.14], [10.534, 2.747, 11.848], [8.209, 1.075, 22.339], [0.529, 6.195, 18.264], [4.321, 9.761, 18.144], [0.757, 7.643, 14.902], [8.423, 9.894, 16.127], [8.178, 2.826, 20.385], [5.216, 6.254, 16.58], [10.049, 5.787, 16.536], [0.524, 8.061, 22.413], [8.48, 4.012, 15.089], [8.054, 2.437, 12.357], [4.93, 7.985, 18.82], [4.333, 4.563, 20.869], [8.212, 8.067, 22.349], [8.176, 9.814, 20.393], [0.405, 2.689, 17.0], [5.453, 2.816, 20.573], [2.963, 1.067, 22.351], [8.182, 6.325, 20.383], [3.468, 3.248, 16.891], [0.208, 6.319, 20.584], [2.122, 2.731, 18.281], [1.426, 1.089, 19.068], [2.469, 9.001, 17.944], [2.964, 8.058, 22.339], [6.922, 6.316, 21.965], [9.516, 0.364, 18.41], [9.589, 4.571, 20.87], [0.706, -0.445, 16.487], [4.71, 4.8, 18.697], [6.917, 2.821, 21.965], [2.93, 6.296, 20.391], [6.206, 6.314, 18.373], [2.112, 8.713, 15.859], [9.589, 8.066, 20.882], [2.923, 9.82, 20.394], [2.924, 2.807, 20.385], [2.962, 4.554, 22.345], [9.589, 1.068, 20.877], [0.522, 1.069, 22.407], [0.519, 4.569, 22.403], [6.92, 9.818, 21.973], [6.953, 3.054, 14.305], [1.915, 4.704, 18.424], [0.201, 2.818, 20.587], [1.674, 9.814, 21.982], [5.773, 8.064, 22.397], [0.202, 9.816, 20.599], [8.994, 4.004, 17.067], [3.439, 5.282, 17.001], [5.768, 4.567, 22.394], [2.067, 6.791, 17.026], [8.209, 4.575, 22.336], [7.936, 9.626, 18.132], [9.85, 1.108, 16.261], [4.646, 8.26, 13.651], [4.146, 1.206, 18.748], [1.672, 6.31, 21.976], [0.843, 9.856, 18.576], [10.163, 8.078, 18.737], [4.332, 1.068, 20.875], [7.589, 7.708, 17.771], [5.77, 1.074, 22.398], [2.451, 9.546, 14.079], [7.23, 4.666, 17.766], [4.34, 8.062, 20.872], [5.246, 6.435, 14.47], [5.448, 9.817, 20.588], [6.247, -0.024, 17.693], [1.673, 2.814, 21.974], [5.454, 6.313, 20.574], [5.927, 2.159, 15.666], [8.94, 7.662, 15.512], [4.151, 9.461, 16.202], [10.289, 1.538, 14.289], [9.793, 4.69, 18.826], [6.387, 1.518, 10.687], [5.929, 4.642, 14.005], [6.078, -0.564, 15.136], [8.262, 2.127, 16.988], [0.895, 5.596, 14.179], [5.85, 2.633, 17.817]]}, "notes_on_the_results": {"known_limit": "Where our DFT code holds a lanthanide's 4f shell in the core, it uses pslibrary's PAW files with an added f projector. That projector was set by agreement with VASP, so a repeat in VASP isn't wholly independent. "}, "run_times": ["melt and quench of 2 cells with the learned potential PET-MAD, 64 runs (154 atoms): 2,499 to 5,071 s each on 4 vCPUs (AMD EPYC, Intel Xeon).", "r²SCAN relaxation in our DFT code, 127 runs (154 atoms): 107 to 627 s each on 16 vCPUs (AMD EPYC, Intel Xeon).", "HSE06 single point in our DFT code, 4 runs (154 atoms): 523 to 857 s each on 16 vCPUs (AMD EPYC, Intel Xeon)."]}